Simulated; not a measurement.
{"material": "ZrO2 with Zn on 3.12% of the cation sites and compensating vacancies on 1.56% of the O sites, stress-free", "series": ["ZrO2 with 1 X on cation sites and 1 anion vacancy, in a cell of 32 formula units, stress-free: the element X changes", "ZrO2 with n Zn on cation sites and n anion vacancies, in a cell of 32 formula units, stress-free: the number n changes"], "method": "Plane-wave PAW DFT in our DFT code, with static nuclei, in a neutral periodic cell of 32 formula units, Zr31ZnO63. Structures were searched with the learned potential PET-MAD, which also proposed the steps, and relaxed on r²SCAN+rVV10's forces at the k-point (¼, ¼, ¼). Values in r²SCAN, PBEsol and LDA are each relaxed again in that functional, on its own lattice, and HSE06's are single points on the r²SCAN+rVV10 structures. Energies, gaps and charges are taken on four k-points that include Γ, after a search for lower electronic states, which also tries spin in the main method, and in the others if the gap is narrow. A gap is between the last filled and the first empty level there, a defect's included. The smooth cutoff is centred at 570 eV, or 510 eV in HSE06. The cell's edges are free and its angles held. The polar phase's long axis is a, its polar and spacer layers alternate along b, and its polar axis is c. Space groups are those of the pure oxides. The starting state was tested for a plateau by relaxing its atoms further, towards 0.001 eV/Å, and then its cell if they moved, and any fall of over 0.5 meV per formula unit was kept. The reversed states and any minimum on a route weren't tested so. The cations are in one fixed quasi-random arrangement. Coordinations are Hoppe's effective ones, with their weighted bond lengths. The dopants' and vacancies' sites aren't searched again in the reversed state, so it can differ in energy. Uniform reversal is a climbing elastic band on which the rows of anions along c are held in step, as is the ions' net shift along a and b. The atoms are otherwise free. A barrier is its top over the starting state. That top wasn't tested for a second unstable direction, so a lower way may lie beside it. The polarisation is half the charge that a reversal moves along c, by Berry phases. Those phases, and the images' and the reversed state's energies, are at (¼, ¼, ¼). The steepest slope is the field along c at which the band's own path would run downhill throughout. Nothing is relaxed in a field, so it only estimates the intrinsic coercive field. Real films switch by nuclei and moving walls, at lower fields. The free path holds no atoms, and its barrier depends on the cell's size. It was searched with PET-MAD, on which its way between the saddles rests. The other methods have only the saddle that is highest in the main one.", "known_errors": ["The checks against measurements give mean differences, for r²SCAN+rVV10 unless another method is named. Our marks were set beforehand. A value's is in brackets, and changes between compositions or stresses have to be within 50% of their size, with 80% going the right way.", "The polarisation by the tetragonal route, against spontaneous ones inferred from Y-doped HfO2 films: 12% off on 3 values (mark 20%). This met our marks.", "That polarisation, against √3 times the remanent one of (111) HfO2 films with Ce, Y or Zr: 2.1 times as large on 5 values (mark 20%); the changes are 46% off; 2 of 2 go the right way. This missed our marks. A remanent value counts only the part of a film that is polar and switches.", "The steepest slope of a uniform reversal's energy against its polarisation, on the route where it's least, against the coercive fields along c of (111) HfO2 films with Ce, Y or Zr: 7.7 times as large on 5 values (mark 50%). This missed our marks. Films switch by nuclei and moving walls.", "Barriers have no measured values. Other dopants weren't checked, nor the effects of vacancies or strain.", "VASP's r²SCAN+rVV10 differs by 4% on 22 barriers (of 74 meV per formula unit on average).", "In undoped crystals, on 24 barriers (of 106 meV per formula unit on average), the differences from the RPA are 5% for r²SCAN+rVV10, 7% for r²SCAN, 5% for PBEsol, 9% for LDA and 12% for HSE06.", "The free path is searched twice, the second time harder, and the lower sound one is kept. ", "Our DFT code warns that the Berry phases' mesh is coarse, but 2×2×4 k-points changed 15 polarisations by 0.3% at most.", "Another quasi-random arrangement of the dopants changed 48 uniform barriers by 11% on average, and 37 meV per formula unit at most."], "starting_state": {"r²SCAN+rVV10": {"a_b_c_A": [5.264, 5.058, 5.095], "volume_per_cation_site_A3": 33.91, "by_element": {"Zn": {"coordination": 5.0, "bond_A": 2.085, "bader_charge_e": 1.37}, "Zr": {"coordination": 6.7, "bond_A": 2.142, "bader_charge_e": 2.69}, "O": {"coordination": 3.4, "bond_A": 2.14, "bader_charge_e": -1.34}}, "mean_anion_shifts_from_fluorite_A": {"tetragonal_along_a": 0.349, "polar_along_c": 0.271, "antipolar_along_c": 0.272}}, "gap_eV": {"r²SCAN+rVV10": 3.86, "HSE06": 5.04}}, "uniform_reversal": {"by the tetragonal structure": {"motion": "The threefold oxygens go back through their fluorite sites, and the same layers end polar.", "barrier_meV_per_formula_unit": {"r²SCAN+rVV10": 29.0, "r²SCAN": 28.7, "PBEsol": 28.5, "HSE06": 28.5}, "polarisation_uC_per_cm2": {"r²SCAN+rVV10": 49.0, "r²SCAN": 47.1, "PBEsol": 49.8, "LDA": 51.5}, "steepest_slope_as_a_field_there_and_back_MV_per_cm": {"r²SCAN+rVV10": [8.3, 6.6], "r²SCAN": [7.9, 6.3], "PBEsol": [8.2, 6.7], "LDA": [7.9, 7.5]}, "reversed_state's_energy_meV_per_formula_unit": {"r²SCAN+rVV10": 7.9, "r²SCAN": 8.0, "PBEsol": 7.2, "LDA": 7.1}, "r²SCAN+rVV10": {"tetragonal_minimum": "yes", "anions'_mean_travel_against_the_cations_A": 0.535, "effective_charge_of_an_anion_over_that_travel_e": -1.97, "images": {"charge_switched_uC_per_cm2": [0.0, 6.5, 12.9, 19.1, 24.7, 36.2, 48.3, 60.1, 68.8, 74.7, 84.2, 91.4, 98.1], "energy_meV_per_formula_unit": [0.0, 5.3, 16.2, 24.8, 27.4, 19.7, 12.2, 18.6, 26.9, 29.0, 22.3, 12.5, 7.9], "largest_force_left_eV_per_A": 0.04}}, "top": {"r²SCAN+rVV10": {"a_b_c_A": [5.238, 5.085, 5.095], "volume_per_cation_site_A3": 33.92, "by_element": {"Zn": {"coordination": 4.6, "bond_A": 2.063, "bader_charge_e": 1.38}, "Zr": {"coordination": 6.4, "bond_A": 2.136, "bader_charge_e": 2.69}, "O": {"coordination": 3.2, "bond_A": 2.135, "bader_charge_e": -1.35}}, "mean_anion_shifts_from_fluorite_A": {"tetragonal_along_a": 0.302, "polar_along_c": -0.13, "antipolar_along_c": -0.105}}, "gap_eV": {"r²SCAN+rVV10": 4.18, "HSE06": 5.32}}}, "with the layers changing roles": {"motion": "The spacer layers turn polar as the polar ones turn into spacers. Halfway is the Pbcn structure, or the tetragonal one where the antipolar shift vanishes.", "barrier_meV_per_formula_unit": {"r²SCAN+rVV10": 38.9, "r²SCAN": 36.4, "PBEsol": 37.3, "LDA": 36.2, "HSE06": 36.7}, "polarisation_uC_per_cm2": {"r²SCAN+rVV10": 49.9, "r²SCAN": 47.3, "PBEsol": 49.9, "LDA": 51.8}, "steepest_slope_as_a_field_there_and_back_MV_per_cm": {"r²SCAN+rVV10": [8.6, 6.6], "r²SCAN": [8.4, 6.2], "PBEsol": [8.5, 6.3], "LDA": [8.5, 7.0]}, "reversed_state's_energy_meV_per_formula_unit": {"r²SCAN+rVV10": 18.6, "r²SCAN": 18.1, "PBEsol": 19.1, "LDA": 20.7}, "antipolar_shift_near_halfway_A": {"r²SCAN+rVV10": 0.02, "r²SCAN": 0.02, "PBEsol": 0.02, "LDA": 0.01}, "r²SCAN+rVV10": {"anions'_mean_travel_against_the_cations_A": 0.544, "effective_charge_of_an_anion_over_that_travel_e": -1.97, "images": {"charge_switched_uC_per_cm2": [0.0, 6.2, 12.0, 18.3, 26.2, 29.2, 34.4, 42.8, 57.7, 67.7, 77.3, 81.8, 87.5, 93.7, 99.7], "energy_meV_per_formula_unit": [0.0, 4.6, 14.5, 24.9, 30.4, 29.8, 26.5, 19.8, 20.4, 31.9, 38.9, 37.1, 30.2, 22.2, 18.6], "largest_force_left_eV_per_A": 0.07}}, "top": {"r²SCAN+rVV10": {"a_b_c_A": [5.245, 5.094, 5.095], "volume_per_cation_site_A3": 34.04, "by_element": {"Zn": {"coordination": 4.2, "bond_A": 2.029, "bader_charge_e": 1.37}, "Zr": {"coordination": 6.3, "bond_A": 2.134, "bader_charge_e": 2.69}, "O": {"coordination": 3.2, "bond_A": 2.133, "bader_charge_e": -1.35}}, "mean_anion_shifts_from_fluorite_A": {"tetragonal_along_a": 0.313, "polar_along_c": -0.143, "antipolar_along_c": 0.117}}, "gap_eV": {"r²SCAN+rVV10": 4.14, "HSE06": 5.29}}}, "across the cation planes": {"motion": "The threefold oxygens go on through a plane of cations, by the Pbcm structure. That moves charge the opposite way to the other two routes.", "barrier_meV_per_formula_unit": {"r²SCAN+rVV10": 122.6, "r²SCAN": 134.1, "PBEsol": 126.9, "LDA": 123.9, "HSE06": 153.9}, "polarisation_uC_per_cm2": {"r²SCAN+rVV10": 66.0, "r²SCAN": 67.3, "PBEsol": 65.8, "LDA": 65.9}, "steepest_slope_as_a_field_there_and_back_MV_per_cm": {"r²SCAN+rVV10": [13.4, 13.4], "r²SCAN": [14.2, 14.2], "PBEsol": [14.0, 14.0], "LDA": [14.1, 14.1]}, "reversed_state's_energy_meV_per_formula_unit": {"r²SCAN+rVV10": 0.0, "r²SCAN": 0.0, "PBEsol": 0.0, "LDA": 0.0}, "r²SCAN+rVV10": {"anions'_mean_travel_against_the_cations_A": 0.71, "effective_charge_of_an_anion_over_that_travel_e": -2.0, "images": {"charge_switched_uC_per_cm2": [0.0, 8.6, 19.1, 32.5, 48.4, 66.0, 83.5, 99.3, 112.8, 123.2, 131.9], "energy_meV_per_formula_unit": [0.0, 7.4, 29.0, 65.8, 105.0, 122.5, 105.1, 66.0, 29.2, 7.5, 0.0], "largest_force_left_eV_per_A": 0.06}}, "top": {"r²SCAN+rVV10": {"a_b_c_A": [5.286, 5.008, 5.007], "volume_per_cation_site_A3": 33.14, "by_element": {"Zn": {"coordination": 4.9, "bond_A": 2.042, "bader_charge_e": 1.36}, "Zr": {"coordination": 6.1, "bond_A": 2.124, "bader_charge_e": 2.67}, "O": {"coordination": 3.1, "bond_A": 2.11, "bader_charge_e": -1.34}}, "mean_anion_shifts_from_fluorite_A": {"tetragonal_along_a": 0.354, "polar_along_c": 0.616, "antipolar_along_c": 0.616}}, "gap_eV": {"r²SCAN+rVV10": 3.65, "HSE06": 4.8}}}}, "easiest_uniform_route": {"r²SCAN+rVV10": "by the tetragonal structure", "r²SCAN": "by the tetragonal structure", "PBEsol": "by the tetragonal structure", "HSE06": "by the tetragonal structure"}, "lowest_free_path_found": {"search": "PET-MAD relaxed 14 paths, towards 3 reversed states. The one that was kept, by its r²SCAN+rVV10 top, began as the route by the tetragonal structure, taken as a moving front. It has 2 high summits in PET-MAD, of which r²SCAN+rVV10 refined 1.", "barrier_meV_per_formula_unit": {"r²SCAN+rVV10": 24.8, "r²SCAN": 24.9, "PBEsol": 24.2, "LDA": 19.2, "HSE06": 24.9}, "r²SCAN+rVV10": {"barrier_eV_per_cell": 0.79, "barrier_over_the_lowest_uniform_one": 0.86, "rows_of_oxygen_at_the_top": {"under a fifth of the way": 1, "on their way": 7, "over four fifths of the way": 0}}, "top": {"r²SCAN+rVV10": {"a_b_c_A": [5.226, 5.087, 5.097], "volume_per_cation_site_A3": 33.88, "by_element": {"Zn": {"coordination": 4.0, "bond_A": 2.005, "bader_charge_e": 1.36}, "Zr": {"coordination": 6.4, "bond_A": 2.139, "bader_charge_e": 2.69}, "O": {"coordination": 3.2, "bond_A": 2.136, "bader_charge_e": -1.35}}, "mean_anion_shifts_from_fluorite_A": {"tetragonal_along_a": 0.299, "polar_along_c": 0.129, "antipolar_along_c": 0.099}}, "gap_eV": {"r²SCAN+rVV10": 4.27, "HSE06": 5.42}}}, "changes": {"from": "ZrO2, stress-free", "the barrier to uniform reversal by the tetragonal structure, in meV per formula unit": {"r²SCAN+rVV10": -13.2, "r²SCAN": -12.1, "PBEsol": -13.0, "HSE06": -12.6, "methods_agree_on_the_sign": "yes"}, "the barrier to uniform reversal with the layers changing roles, in meV per formula unit": "Not compared, as the two cases' bands pass by different structures halfway.", "the barrier to uniform reversal across the cation planes, in meV per formula unit": {"r²SCAN+rVV10": -6.5, "r²SCAN": -8.3, "PBEsol": -7.9, "LDA": -6.8, "HSE06": -9.9, "methods_agree_on_the_sign": "yes"}, "the barrier on the lowest free path found, in meV per formula unit": {"r²SCAN+rVV10": -17.4, "r²SCAN": -15.9, "PBEsol": -17.4, "LDA": -19.1, "HSE06": -16.0, "methods_agree_on_the_sign": "yes", "note": "The two paths differ in kind, as only one has its rows in step at its top."}, "the polarisation that reverses by the tetragonal structure, in μC/cm²": {"r²SCAN+rVV10": -4.7, "r²SCAN": -4.6, "PBEsol": -4.7, "LDA": -4.9, "methods_agree_on_the_sign": "yes"}, "the polarisation that reverses across the cation planes, in μC/cm²": {"r²SCAN+rVV10": -0.5, "r²SCAN": -0.5, "PBEsol": -0.4, "LDA": -0.2, "methods_agree_on_the_sign": "too close to tell"}}, "r²SCAN+rVV10_structure_at_the_top_by_the_tetragonal_structure": {"cell_A": [[10.476, 0.0, 0.0], [0.0, 10.17, 0.0], [0.0, 0.0, 10.19]], "fractional_positions": {"Zn": "0.0022 0.0172 0.0437", "Zr": "0.9910 0.0050 0.5286; 0.0052 0.2414 0.2734; 0.0086 0.2370 0.7837; 0.9907 0.5056 0.0280; 0.9951 0.4943 0.5162; 0.0061 0.7553 0.2689; 0.0197 0.7314 0.7603; 0.2563 0.0051 0.2736; 0.2580 0.0054 0.7824; 0.2417 0.2464 0.0273; 0.2370 0.2469 0.5299; 0.2515 0.5060 0.2764; 0.2622 0.5051 0.7817; 0.2379 0.7518 0.0263; 0.2452 0.7526 0.5223; 0.4940 0.0055 0.0278; 0.4886 0.0085 0.5271; 0.5042 0.2484 0.2760; 0.5069 0.2526 0.7764; 0.4900 0.5082 0.0317; 0.4896 0.5037 0.5236; 0.5066 0.7465 0.2810; 0.5141 0.7467 0.7770; 0.7564 0.0012 0.2707; 0.7438 0.0121 0.7659; 0.7450 0.2417 0.0233; 0.7427 0.2515 0.5202; 0.7556 0.5027 0.2761; 0.7620 0.5065 0.7756; 0.7404 0.7440 0.0338; 0.7507 0.7500 0.5265", "O": "0.1501 0.1302 0.1605; 0.1011 0.1173 0.4030; 0.1417 0.1119 0.6528; 0.1066 0.1096 0.9060; 0.0842 0.3652 0.1283; 0.1556 0.3668 0.3834; 0.0784 0.3512 0.6256; 0.1683 0.3515 0.8703; 0.1409 0.6215 0.1469; 0.1014 0.6205 0.3957; 0.1502 0.6166 0.6484; 0.1106 0.6069 0.8962; 0.0900 0.8669 0.1248; 0.1625 0.8614 0.3722; 0.0890 0.8551 0.6166; 0.1566 0.8527 0.8666; 0.3961 0.1363 0.1474; 0.3507 0.1356 0.3987; 0.3913 0.1391 0.6491; 0.3563 0.1375 0.8995; 0.3328 0.3960 0.1253; 0.4078 0.3922 0.3752; 0.3313 0.3946 0.6257; 0.4171 0.3974 0.8770; 0.3911 0.6398 0.1493; 0.3528 0.6340 0.3966; 0.4013 0.6387 0.6474; 0.3588 0.6405 0.8984; 0.3377 0.8955 0.1233; 0.4105 0.8892 0.3812; 0.3368 0.8948 0.6275; 0.4182 0.8941 0.8749; 0.6445 0.1144 0.1452; 0.6009 0.1177 0.3954; 0.6392 0.1269 0.6439; 0.6023 0.1187 0.8955; 0.5837 0.3580 0.1246; 0.6554 0.3642 0.3782; 0.5837 0.3679 0.6287; 0.6700 0.3581 0.8724; 0.6387 0.6154 0.1542; 0.6042 0.6206 0.4045; 0.6527 0.6281 0.6542; 0.6096 0.6170 0.9028; 0.5878 0.8610 0.1319; 0.6627 0.8618 0.3818; 0.5954 0.8754 0.6360; 0.6784 0.8644 0.8839; 0.8910 0.1380 0.1486; 0.8516 0.1286 0.3980; 0.8895 0.1331 0.6462; 0.8536 0.1218 0.8927; 0.8315 0.3940 0.1217; 0.9044 0.3826 0.3757; 0.8304 0.3934 0.6228; 0.9171 0.3931 0.8749; 0.8908 0.6322 0.1492; 0.8514 0.6299 0.3981; 0.9022 0.6246 0.6422; 0.8639 0.6542 0.8930; 0.8415 0.8835 0.1296; 0.9073 0.8833 0.3894; 0.8516 0.8775 0.6587"}}, "run_times": ["tighter r²SCAN+rVV10 relaxations of the phases in our DFT code, 4 runs (95 atoms): 47 to 178 s each on 8 vCPUs (AMD EPYC, Intel Xeon).", "one route's r²SCAN+rVV10 relaxations and elastic bands in our DFT code, with starts and steps from PET-MAD, 3 runs (95 atoms): 741 to 1,184 s each on 8 vCPUs (AMD EPYC, Intel Xeon).", "a search for paths with PET-MAD, and its r²SCAN+rVV10 saddles in our DFT code, 2 runs (95 atoms): 737 to 1,379 s each on 16 vCPUs (Intel Xeon, Intel Xeon 6975P-C).", "r²SCAN+rVV10 single points in our DFT code, with a search for lower electronic states and Bader charges (95 atoms): 678 s on 16 vCPUs (Intel Xeon).", "the phases, bands and saddle relaxed again in r²SCAN, in our DFT code, with steps from PET-MAD (95 atoms): 2,543 s on 8 vCPUs (Intel Xeon).", "tighter r²SCAN relaxations of the phases in our DFT code (95 atoms): 573 s on 8 vCPUs (Intel Xeon).", "r²SCAN single points in our DFT code, with a search for lower electronic states (95 atoms): 895 s on 8 vCPUs (Intel Xeon).", "the phases, bands and saddle relaxed again in PBEsol, in our DFT code, with steps from PET-MAD (95 atoms): 1,964 s on 8 vCPUs (Intel Xeon).", "tighter PBEsol relaxations of the phases in our DFT code (95 atoms): 196 s on 8 vCPUs (Intel Xeon).", "PBEsol single points in our DFT code, with a search for lower electronic states (95 atoms): 577 s on 8 vCPUs (Intel Xeon).", "the phases, bands and saddle relaxed again in LDA, in our DFT code, with steps from PET-MAD (95 atoms): 4,458 s on 8 vCPUs (Intel Xeon).", "tighter LDA relaxations of the phases in our DFT code (95 atoms): 425 s on 8 vCPUs (Intel Xeon).", "LDA single points in our DFT code, with a search for lower electronic states (95 atoms): 167 s on 8 vCPUs (AMD EPYC).", "HSE06 single points in our DFT code, with a search for lower electronic states (95 atoms): 2,043 s on 16 vCPUs (Intel Xeon).", "r²SCAN+rVV10 single points in our DFT code, with a search for lower electronic states and Berry phases (95 atoms): 1,030 s on 16 vCPUs (AMD EPYC).", "r²SCAN single points in our DFT code, with a search for lower electronic states and Berry phases (95 atoms): 3,101 s on 8 vCPUs (Intel Xeon).", "PBEsol single points in our DFT code, with a search for lower electronic states and Berry phases (95 atoms): 513 s on 16 vCPUs (Intel Xeon).", "LDA single points in our DFT code, with a search for lower electronic states and Berry phases (95 atoms): 485 s on 8 vCPUs (AMD EPYC)."]}